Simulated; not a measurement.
{"material": "amorphous Al₆₀Si₄₀ oxide", "family": "silicate glasses and oxynitrides", "design": {"base": "Si", "second": "Al", "second_percent": 60, "third": null, "third_percent": 0, "fourth": null, "fourth_percent": 0, "nitrogen": 0}, "nominal_atomic_percent": {"Al": 22.22, "O": 62.96, "Si": 14.81}, "method": "One cell of this glass, which learned potentials quenched from the melt and DFT then relaxed. One cell's values scatter about the glass's. Springs kept the hot anions from pairing. So fast a quench leaves more disorder than a real glass has, and the composition may really crystallise or unmix. VASP then calculated the cells in r²SCAN+rVV10 at one k-point, without spin. A cell counts as relaxed if no force is over 0.15 eV/Å. A learned potential proposes how the ions follow a strain or a field, and directions in which it slides are pinned. That can leave one cell's modulus a fifth too high. The moduli are Voigt's averages, an upper bound. Neighbours are counted within 1.32 times the cation's usual distance to its three nearest anions, and their means are over the cations. The mean bond length averages each kind of bond's median. The formation energy is from the elements' crystals and molecules, whose runs had their own cutoff and k-meshes, with no correction. The electrons' responses are plain r²SCAN's. The spectrum is of independent electrons on a finer mesh, with the empty bands raised by HSE06's shift. Tauc's line is fitted where α is 30,000 to 200,000 per cm, and no gap is given where it ends well below the cells' lowest transitions. The index is at 633 nm, from ε∞ in a finite field, with that spectrum's dispersion.", "check_against_measurements": {"summary": "Against measurements on dense films and bulk glasses of oxides and oxynitrides, this method's mean error, and its root-mean-square error in a change, were: density 1% low and 5% (45 cases); Young's modulus 18% low and 21% (29 cases); index 1% high and 3% (34 cases); dielectric constant κ 3% low and 37% (76 cases); Tauc gap 13% low and 23% (31 cases, and 1 with no value). Over amorphous materials of all sorts, they were 1% high and 2% for 50 bond lengths, and 1% high and 13% for 53 coordination numbers. No formation energy or thermal conductivity was compared.", "properties": {"density": {"bar": "met", "least_change_taken_as_resolved": "12%"}, "Young's modulus": {"bar": "missed, with an error in a change of 21% (23% among films), against a bar of 11% and 64% for predicting no change", "least_change_taken_as_resolved": "26%"}, "refractive index": {"bar": "missed, with an error in a change of 4.1% among films, against a bar of 3.5% and 19% for predicting no change", "least_change_taken_as_resolved": "7%"}, "dielectric constant κ": {"bar": "missed, with an error in a change of 37% (45% among films), against a bar of 15% and 90% for predicting no change", "least_change_taken_as_resolved": "45%"}, "Tauc gap": {"bar": "missed, with an error in a change of 23%, against a bar of 9% and 39% for predicting no change", "least_change_taken_as_resolved": "26%"}, "mean bond length": {"bar": "missed, with an error in a change of 2.7% among films, against a bar of 2% and 22% for predicting no change", "least_change_taken_as_resolved": "4%"}, "mean coordination number": {"bar": "missed, with an error in a change of 13% (15% among films), against a bar of 10% and 69% for predicting no change", "least_change_taken_as_resolved": "17%"}}}, "atoms_in_the_cell": {"Al": 22, "O": 61, "Si": 14}, "density_g_per_cm3": 2.815, "youngs_modulus_gpa": 122.318, "mean_coordination": 4.389, "mean_bond_length_angstrom": 1.743, "formation_energy_ev_per_atom": -3.078, "static_dielectric_constant": 6.991, "refractive_index": 1.599, "tauc_gap_ev": 6.193, "bulk_modulus_gpa": 76.302, "shear_modulus_gpa": 49.609, "electronic_dielectric_constant": 2.524, "hse06_gap_between_levels_at_gamma_ev": 5.957, "failures": [], "structure_from_the_learned_potential": {"cubic_cell_side_angstrom": 10.526, "positions_angstrom": {"Al": [[6.709, 2.14, 5.268], [9.601, 2.18, 1.494], [2.856, 5.509, 2.37], [10.12, 7.415, 10.407], [7.898, 3.971, 7.108], [7.272, 0.259, 2.656], [1.661, 3.539, 0.784], [4.303, 5.308, 10.132], [1.356, 9.856, 3.712], [2.933, 9.173, 5.994], [10.197, 2.162, 9.024], [9.449, 0.173, 4.678], [4.958, 10.137, 0.873], [4.338, 0.806, 3.743], [8.324, 4.019, 3.696], [4.096, 7.493, 8.199], [1.286, 8.546, 8.705], [5.829, 9.547, 5.611], [8.695, 0.022, 10.356], [1.54, 0.293, 0.415], [9.763, 8.995, 2.051], [2.145, 4.492, 5.63]], "O": [[5.532, 0.454, 2.413], [2.883, 7.22, 2.046], [7.043, 3.948, 2.536], [9.319, 5.908, 10.089], [5.447, 0.713, 5.164], [10.324, 7.629, 8.521], [7.18, 9.798, 9.868], [7.403, 1.909, 6.923], [5.5, 3.326, 4.739], [0.966, 2.45, 2.102], [5.009, 1.056, 10.397], [4.307, 3.488, 9.215], [6.907, 9.951, 7.192], [9.582, 9.092, 0.228], [9.454, 2.684, 3.256], [9.865, 7.516, 6.033], [3.65, 2.353, 3.258], [8.957, 3.481, 8.655], [4.352, 5.72, 8.264], [3.072, 4.627, 0.734], [7.972, 3.559, 5.328], [4.551, 8.605, 6.29], [5.378, 8.433, 8.782], [8.896, 0.803, 8.738], [7.893, 7.838, 8.039], [6.152, 4.09, 7.369], [3.459, 1.266, 8.295], [0.961, 3.46, 4.858], [9.189, 5.425, 3.348], [0.514, 3.744, 9.942], [2.091, 0.055, 6.514], [4.728, 4.873, 2.611], [10.126, 7.255, 1.72], [1.445, 10.28, 9.104], [5.471, 8.575, 1.483], [2.571, 8.168, 7.651], [9.331, 0.028, 6.368], [1.059, 5.021, 1.958], [7.874, 9.09, 2.306], [0.943, 9.961, 1.905], [0.881, 1.992, 7.835], [2.519, 1.921, 0.126], [6.257, 8.709, 4.147], [3.434, 3.853, 6.641], [10.022, 9.315, 3.774], [8.909, 3.559, 0.731], [8.35, 0.886, 1.4], [7.846, 0.861, 4.213], [3.204, 9.597, 0.595], [3.058, 4.772, 4.105], [0.851, 6.562, 3.876], [8.716, 5.537, 7.224], [3.72, 7.076, 10.08], [5.874, 5.262, 0.355], [10.406, 1.223, 0.086], [1.515, 5.986, 6.252], [1.599, 8.497, 5.076], [1.399, 7.879, 10.372], [6.753, 6.573, 2.54], [0.521, 0.944, 4.249], [3.098, 10.143, 4.052]], "Si": [[1.963, 0.833, 7.86], [9.473, 4.349, 9.997], [6.219, 5.163, 1.912], [9.17, 7.032, 7.433], [4.332, 3.724, 3.765], [0.516, 2.488, 3.71], [8.167, 0.565, 7.297], [6.836, 8.923, 8.578], [6.517, 8.158, 2.64], [2.878, 7.95, 0.634], [4.61, 4.204, 7.662], [3.9, 1.935, 9.691], [10.483, 5.988, 2.692], [0.771, 7.114, 5.379]]}}, "structure_relaxed_by_dft": {"cubic_cell_side_angstrom": 10.501, "positions_angstrom": {"Al": [[6.683, 2.119, 5.269], [9.59, 2.178, 1.486], [2.859, 5.502, 2.362], [10.097, 7.404, 10.38], [7.88, 3.948, 7.093], [7.258, 0.263, 2.65], [1.667, 3.545, 0.778], [4.293, 5.322, 10.087], [1.351, 9.816, 3.703], [2.935, 9.142, 5.949], [10.197, 2.163, 8.989], [9.432, 0.174, 4.666], [4.955, 10.121, 0.862], [4.325, 0.782, 3.749], [8.297, 3.985, 3.683], [4.106, 7.512, 8.099], [1.278, 8.536, 8.673], [5.827, 9.492, 5.617], [8.701, 0.042, 10.332], [1.547, 0.295, 0.409], [9.735, 8.971, 2.046], [2.119, 4.49, 5.632]], "O": [[5.518, 0.451, 2.418], [2.869, 7.217, 2.048], [7.013, 3.899, 2.526], [9.298, 5.901, 10.051], [5.428, 0.68, 5.173], [10.281, 7.633, 8.493], [7.171, 9.804, 9.859], [7.38, 1.896, 6.919], [5.472, 3.294, 4.738], [0.968, 2.452, 2.091], [5.023, 1.084, 10.389], [4.294, 3.511, 9.192], [6.903, 9.908, 7.175], [9.56, 9.075, 0.228], [9.434, 2.659, 3.251], [9.791, 7.513, 6.011], [3.616, 2.324, 3.266], [8.939, 3.465, 8.621], [4.367, 5.739, 8.216], [3.069, 4.635, 0.72], [7.949, 3.541, 5.316], [4.549, 8.52, 6.294], [5.327, 8.476, 8.792], [8.899, 0.802, 8.715], [7.83, 7.791, 8.054], [6.139, 4.071, 7.344], [3.484, 1.274, 8.278], [0.945, 3.458, 4.854], [9.154, 5.39, 3.32], [0.516, 3.732, 9.909], [2.143, 0.074, 6.477], [4.708, 4.846, 2.608], [10.102, 7.236, 1.713], [1.456, 10.267, 9.071], [5.46, 8.554, 1.476], [2.548, 8.156, 7.608], [9.323, 0.024, 6.354], [1.062, 5.004, 1.953], [7.854, 9.064, 2.311], [0.946, 9.943, 1.899], [0.907, 2.002, 7.799], [2.518, 1.93, 0.124], [6.237, 8.654, 4.153], [3.41, 3.85, 6.63], [9.993, 9.292, 3.763], [8.892, 3.556, 0.729], [8.343, 0.884, 1.407], [7.818, 0.855, 4.217], [3.199, 9.594, 0.591], [3.036, 4.761, 4.103], [0.83, 6.544, 3.877], [8.688, 5.516, 7.205], [3.714, 7.067, 10.045], [5.863, 5.243, 0.344], [10.387, 1.221, 0.079], [1.467, 5.972, 6.26], [1.565, 8.481, 5.077], [1.394, 7.872, 10.338], [6.735, 6.535, 2.538], [0.539, 0.934, 4.242], [3.105, 10.069, 4.057]], "Si": [[1.99, 0.84, 7.828], [9.449, 4.341, 9.962], [6.201, 5.126, 1.902], [9.12, 7.018, 7.424], [4.302, 3.702, 3.766], [0.525, 2.478, 3.701], [8.156, 0.556, 7.284], [6.805, 8.913, 8.586], [6.5, 8.123, 2.637], [2.876, 7.94, 0.625], [4.599, 4.21, 7.635], [3.909, 1.954, 9.675], [10.455, 5.967, 2.682], [0.732, 7.101, 5.378]]}}, "run_times": ["melt and quench on the learned potential PET-MAD-S 1.6 (with VASP's single points, to correct its pressure), 4 runs (100 atoms): 6,080 to 8,054 s each on 4 vCPUs (AMD EPYC).", "r²SCAN+rVV10 relaxation in VASP, 6 runs (97 to 100 atoms): 155 to 364 s each on 16 vCPUs (AMD EPYC, Intel Xeon).", "r²SCAN response to a field in VASP, 4 runs (97 to 100 atoms): 439 to 1,642 s each on 16 vCPUs (AMD EPYC, Intel Xeon).", "r²SCAN+rVV10 force constants in VASP, 4 runs (97 to 100 atoms): 349 to 733 s each on 16 vCPUs (AMD EPYC).", "r²SCAN+rVV10 elastic constants in VASP, 6 runs (97 to 100 atoms): 532 to 925 s each on 16 vCPUs (AMD EPYC, Intel Xeon).", "HSE06 levels in VASP, 4 runs (97 to 100 atoms): 79 to 118 s each on 16 vCPUs (AMD EPYC, Intel Xeon).", "r²SCAN optical spectrum in VASP, 4 runs (97 to 100 atoms): 299 to 485 s each on 16 vCPUs (AMD EPYC).", "melt and quench on the learned potential PET-MAD-S 1.6, 2 runs (97 atoms): 4,345 to 4,425 s each on 4 vCPUs (Intel Xeon)."]}